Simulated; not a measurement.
{"formula": "TaAgAu2", "space_group": "P4/mmm", "property": "electric field gradients and quadrupole couplings", "method": {"name": "r²SCAN", "program": "dft", "known_error": "These runs use's own PAW data, which differ from the ground state's."}, "notes": ["The gradients are for atoms at rest. Vzz is the tensor's principal value of largest size. A coupling is the size of eQVzz/h, for the isotope's tabulated quadrupole moment Q (Stone, IAEA, INDC(NDS)-0833, 2021).", "Spin–orbit coupling is left out, which can move the gradients at and beside Ta and Au. In our tests it moved some heavy elements' by next to nothing, and Bi's in Bi₂Se₃ by over half."], "caution": "Some of these results are doubtful; see the notes after them.", "values": {"sites": {"Ta": {"Vzz_1e21_V_per_m2": 11.2, "asymmetry": 0.0, "isotope": "181Ta", "quadrupole_coupling_size_MHz": 857, "highest_NQR_line_MHz": 184}, "Ag": {"Vzz_1e21_V_per_m2": 1.9, "asymmetry": 0.0}, "Au": {"Vzz_1e21_V_per_m2": -5.04, "asymmetry": 0.0, "Vzz_axis": "along c", "isotope": "197Au", "quadrupole_coupling_size_MHz": 66.7, "highest_NQR_line_MHz": 33.3}}}, "structure": {"cell": {"a": 2.926, "c": 8.108}, "sites": [["Ta", "1a", 0, 0, 0], ["Ag", "1b", 0, 0, 0.5], ["Au", "2h", 0.5, 0.5, 0.2439]], "relaxed_in": "r²SCAN", "starting_structure": "a calculated one from the Alexandria database"}, "ground_state": {"method": "r²SCAN", "program": "dft", "energy_above_hull_meV_per_atom": 49, "magnetic_order": "none"}, "notes_on_the_results": {"notes": ["By Löwdin's projections in the DFT code, Au's d orbitals hold 9.62 electrons, and dxy + dx²−y² − (dxz + dyz)/2 − dz² is +0.02, with z along the axis of Vzz. These counts move charge from anions to cations, so they compare only between sites with like neighbours, and to about 0.03 electron. A positive imbalance makes Vzz more positive, but uneven p orbitals, which aren't counted, often outweigh it.", "The gradient at Au is less sure than the known error says. Those of linear gold(I) were 11 to 38% too small, and those of square-planar gold(III) up to 1.9 mm/s off, most of all where the measured one is near zero.", "At Ta and Ag, a coarser mesh of k-points may change the gradient by up to a quarter, or by 0.04 × 10²¹ V/m² where it is small."]}, "run_times": {"this_property": ["r²SCAN single point with electric field gradients (4 atoms, 14,400 k-points): 80 s on 4 vCPUs (Intel Xeon).", "r²SCAN single point with electric field gradients on a coarser k-mesh as a check (4 atoms, 5,488 k-points): 1.9 min on 4 vCPUs (Intel Xeon).", "r²SCAN single point (4 atoms, 3,072 k-points): 23 s on 4 vCPUs (AMD EPYC).", "Together these used 14 vCPU-minutes."]}}